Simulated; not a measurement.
{"formula": "CaNiSb", "space_group": "I4_1md", "property": "electric field gradients and quadrupole couplings", "method": {"name": "r²SCAN", "program": "our DFT code", "known_error": "In our tests on 74 crystals, 83 quadrupole couplings of various elements lay typically 10% from the measured ones, and within 25% four times in five, though small ones can be far off."}, "notes": ["The gradients are for atoms at rest. Vzz is the tensor's principal value of largest size. A coupling is the size of eQVzz/h, for the isotope's tabulated quadrupole moment Q (Stone, IAEA, INDC(NDS)-0833, 2021).", "Spin–orbit coupling is left out, which can move the gradients at and beside Sb. In our tests it moved some heavy elements' by next to nothing, and Bi's in Bi₂Se₃ by over half.", "The gradient at Ni is less sure than the known error says. In our repeats of gradients over 0.3 × 10²¹ V/m² that passed our other checks, our DFT code's and VASP's sizes differed by over a quarter at 17 of 48 sites of Ni and 12 of 44 of Ir, against 4% of all others."], "caution": "Some of these results are doubtful; see the notes after them.", "values": {"sites": {"Ca": {"Vzz_1e21_V_per_m2": -0.17, "asymmetry": 0.22, "isotope": "43Ca", "quadrupole_coupling_size_MHz": 0.164, "highest_NQR_line_MHz": 0.035}, "Ni": {"Vzz_1e21_V_per_m2": 1.49, "asymmetry": 0.34, "isotope": "61Ni", "quadrupole_coupling_size_MHz": 5.83, "highest_NQR_line_MHz": 2.97}, "Sb": {"Vzz_1e21_V_per_m2": 6.5, "asymmetry": 0.03, "Vzz_axis": "at right angles to c", "isotope": "121Sb", "quadrupole_coupling_size_MHz": 85.4, "highest_NQR_line_MHz": 25.6}}}, "structure": {"cell": {"a": 4.291, "c": 14.765}, "sites": [["Ca", "4a", 0, 0, 0], ["Ni", "4a", 0, 0, 0.4158], ["Sb", "4a", 0, 0, 0.5829]], "relaxed_in": "r²SCAN", "starting_structure": "a calculated one from the Alexandria database"}, "ground_state": {"method": "r²SCAN", "program": "our DFT code", "energy_above_hull_meV_per_atom": 46, "magnetic_order": "none"}, "notes_on_the_results": {"notes": ["Among the atoms of Sb, Vzz lies along 2 different directions.", "By Löwdin's projections, Sb's p orbital along the axis of Vzz holds 1.36 electrons, and the two across it 1.33 each on average. These counts move charge from anions to cations, so they compare only between sites with like neighbours, and to about 0.03 electron. In our tests an imbalance of under 0.2 electron followed the gradient poorly.", "At Ca and Ni, a coarser mesh of k-points may change the gradient by up to a quarter, or by 0.04 × 10²¹ V/m² where it is small.", "The remaining notes are on the crystal's structure and ground state.", "Another structure of this formula, one built by analogy with a form of CaPdSb, in space group Pnma, lies 31 meV per atom below the crystal."]}, "run_times": {"this_property": ["Our DFT code, r²SCAN single point with electric field gradients (6 atoms, 3,087 k-points): 18 s on 16 vCPUs (AMD EPYC).", "Our DFT code, r²SCAN single point with electric field gradients (6 atoms, 1,728 k-points): 38 s on 4 vCPUs (AMD EPYC).", "Our DFT code, r²SCAN single point (6 atoms, 800 k-points): 35 s on 4 vCPUs (AMD EPYC).", "Together these used 9.7 vCPU-minutes."]}}